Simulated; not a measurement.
{"formula": "ZnV2O6", "space_group": "Amm2", "property": "band gap", "method": {"name": "HSE06, without phonons or spin–orbit coupling, but for the values that name the coupling", "program": "dft", "known_error": "In our tests on 25 oxides of early transition metals to which it gave 2 to 4 eV, HSE06 missed the measured gap, mostly an edge of absorption, by 0.4 eV on average, and was usually too wide."}, "notes": ["Coordinates of k are in the reciprocal axes of the conventional cell."], "caution": "The crystal's structure or ground state is in some doubt; see the notes after the results.", "structure": {"cell": {"a": 5.144, "b": 5.38, "c": 9.646}, "sites": [["Zn", "2a", 0, 0, 0], ["V", "2a", 0, 0, 0.3695], ["V", "2b", 0.5, 0, 0.4938], ["O", "2a", 0, 0, 0.1995], ["O", "2b", 0.5, 0, 0.6566], ["O", "8f", 0.2426, 0.2236, 0.4341]], "relaxed_in": "r²SCAN", "starting_structure": "a calculated one from the Alexandria database"}, "values": {"band_gap_eV": 3.3, "gap_type": "indirect, but nearly direct", "valence_top_at": "zone-boundary point k = (0, 0, 1)", "conduction_bottom_at": "Γ", "least_direct_gap_eV": 3.33, "least_direct_gap_at": "Γ", "band_gap_with_spin_orbit_eV": 3.3}, "measured": ["Measured on ZnV2O6 (C2/m): band gap 2.09 eV (powder, diffuse reflectance).", "Measured on ZnV2O6 (C2/m): smallest direct gap 2.6 eV (powder, diffuse reflectance)."], "ground_state": {"method": "r²SCAN", "program": "dft", "energy_above_hull_meV_per_atom": 82, "band_gap_eV": 1.94, "magnetic_order": "none"}, "notes_on_the_results": {"notes": ["Spin–orbit coupling doesn't change the gap in r²SCAN on this structure, and so is taken not to change HSE06's.", "The remaining notes are on the crystal's structure and ground state.", "Another structure of this formula, one from the Materials Project in space group C2/m, lies 77 meV per atom below the crystal."]}, "run_times": {"this_property": ["HSE06 single point with band energies (9 atoms, 90 k-points, bands at 3 k-points): 16 s on 16 vCPUs (AMD EPYC).", "r²SCAN+SOC single point with band energies (9 atoms, 72 k-points, with a search for the band edges over many further k-points): 15 s on 16 vCPUs (AMD EPYC).", "Together these used 8.3 vCPU-minutes.", "Of these, the runs added for a study of the band edges with spin–orbit coupling (methods run: r²SCAN+SOC) used 4.0 vCPU-minutes.", "A calculation may also rest on runs that weren't added for it."]}}